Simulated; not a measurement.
{"formula": "La3Pt3In8", "space_group": "C2/m", "property": "plasma frequency and Fermi velocity", "method": {"name": "r²SCAN", "program": "The DFT code and BoltzTraP2 26.3.1", "known_error": "In our tests on 28 metals, its plasma frequencies missed the measured ones by 13% in the median and were mostly too high, most of all in the magnets Fe and FeSn, at 1.7 and 2.6 times the measured."}, "notes": ["BoltzTraP2 interpolated the bands from 3692 irreducible k-points. The sums over the Fermi surface are at 300 K, without spin–orbit coupling. The plasma frequency is Drude's, unscreened. All electrons are taken to have one mean free path λ, which isn't calculated. Correlations that make electrons heavier are left out."], "structure": {"cell": {"a": 17.267, "b": 4.771, "c": 9.845, "beta": 124.76}, "sites": [["La", "2a", 0, 0, 0], ["La", "4i", 0.2844, 0, 0.2862], ["Pt", "2c", 0, 0, 0.5], ["Pt", "4i", 0.351, 0, 0.7053], ["In", "4i", 0.138, 0, 0.841], ["In", "4i", 0.154, 0, 0.4375], ["In", "4i", 0.3478, 0, 0.9739], ["In", "4i", 0.4928, 0, 0.6594]], "relaxed_in": "r²SCAN", "starting_structure": "a calculated one from the Alexandria database"}, "values": {"plasma_frequency_eV": 2.66, "rms_fermi_velocity_1e5_m_per_s": 4.0, "resistivity_times_mean_free_path_1e-16_ohm_m2": 30.5, "lowest_plasma_frequency_eV": 1.91, "highest_plasma_frequency_eV": 3.61, "resistivity_times_mean_free_path_along_best_axis_1e-16_ohm_m2": 16.6, "resistivity_times_mean_free_path_along_worst_axis_1e-16_ohm_m2": 59.5}, "ground_state": {"method": "r²SCAN", "program": "dft", "energy_above_hull_meV_per_atom": 59, "magnetic_order": "none"}, "notes_on_the_results": {"notes": ["The plasma frequency is 3.61 eV along b, 2.14 at 8° from the normal to the ab plane and 1.91 at 8° from a, with a root mean square of 2.66. On their own k-mesh, these sums have 0.40 states per eV and atom at the Fermi level.", "The resistivity times λ is 16.6 × 10⁻¹⁶ Ω m² along b, 47.1 at 13° from the normal to the ab plane and 59.5 at 13° from a, with a harmonic mean of 30.5."]}, "run_times": {"this_property": ["r²SCAN single point with band energies, 12 runs (14 atoms, 135 k-points): from 24 s (bands at 184 k-points) to 2.0 min (bands at 1,231 k-points) on 16 vCPUs, summing to 15 min.", "BoltzTraP2, band interpolation and Boltzmann transport, 4 runs (14 atoms, 6 bands): from 3 s (72 irreducible k-points) to 10 s (1,440 irreducible k-points) on 4 vCPUs (AMD EPYC), summing to 20 s.", "BoltzTraP2, band interpolation and Boltzmann transport (14 atoms, 6 bands, 3,692 irreducible k-points): 28 s on 32 vCPUs (Intel Xeon).", "Together these used 4.2 vCPU-hours."]}}